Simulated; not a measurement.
{"formula": "Ca3In2P4", "space_group": "Pnnm", "property": "Seebeck coefficient against doping and temperature", "of": {"carriers": "holes"}, "method": {"name": "Boltzmann equation at a constant relaxation time, on HSE06's bands with spin–orbit coupling, as our own script fitted them to its levels and r²SCAN's", "program": "The DFT code and BoltzTraP2 26.3.1", "known_error": "In our only tests with gaps over 1 eV in r²SCAN, on three oxides and TiCoSb, whose gaps reach 2.2 eV, it fell short of all 14 measured coefficients, typically by a third. Our checks add no k-points between the lines that a note describes, so a value can occasionally be off by several times what they show, above all where many bands cross near an edge, as in a supercell."}, "notes": ["Each mass is that of one parabolic band with as many holes and the same conductivity or Seebeck coefficient.", "The values without an axis are for grains of all orientations side by side.", "While one sign of carrier conducts, the coefficient depends on how the relaxation time changes with energy, and not on its length. The second set of values has scattering in proportion to the density of states, which in doped crystals missed measurements by more, nearly always falling short, and sometimes had the wrong sign.", "Doping only moves the Fermi level in the static crystal's bands, which is crude at 10²¹ per cm³. Phonon drag and polarons are left out, and whether the crystal can be so doped or so heated isn't calculated.", "The remaining notes are on the crystal's structure and ground state.", "The gap in r²SCAN is typically 20 to 30% too narrow, by our tests."], "caution": "The crystal's structure or ground state is in some doubt; see the notes after the results.", "values": {"net_doping_per_cm3": [1e+18, 1e+19, 1e+20, 1e+21], "seebeck_coefficient_microvolt_per_K": {"300 K": [373, 188, 69, 31], "600 K": [488, 295, 143, 62], "900 K": [572, 377, 204, 91]}, "seebeck_coefficient_with_scattering_by_density_of_states_microvolt_per_K": {"300 K": [314, 130, 12, 17], "600 K": [406, 213, 51, 24], "900 K": [471, 275, 99, 30]}, "seebeck_coefficient_by_axis_microvolt_per_K": {"a": {"300 K": [367, 181, 58, 29], "600 K": [473, 280, 126, 56], "900 K": [553, 358, 186, 79]}, "b": {"300 K": [382, 197, 78, 17], "600 K": [496, 303, 142, 45], "900 K": [568, 372, 192, 79]}, "c": {"300 K": [388, 204, 95, 40], "600 K": [529, 337, 186, 77], "900 K": [624, 428, 251, 110]}}, "conductivity_over_relaxation_time_1e18_per_ohm_m_s": {"300 K": [0.081, 0.76, 5.5, 30], "600 K": [0.062, 0.6, 4.9, 29], "900 K": [0.049, 0.48, 4.2, 28]}, "conductivity_over_relaxation_time_by_axis_1e18_per_ohm_m_s": {"a": {"300 K": [0.17, 1.5, 9.9, 43], "600 K": [0.12, 1.1, 8.4, 42], "900 K": [0.087, 0.85, 7.0, 40]}, "b": {"300 K": [0.04, 0.39, 3.2, 11], "600 K": [0.033, 0.33, 2.8, 12], "900 K": [0.027, 0.26, 2.3, 12]}, "c": {"300 K": [0.036, 0.35, 3.3, 34], "600 K": [0.034, 0.34, 3.4, 33], "900 K": [0.034, 0.34, 3.4, 33]}}, "undoped_seebeck_coefficient_microvolt_per_K": {"900 K": -139}, "undoped_seebeck_coefficient_with_scattering_by_density_of_states_microvolt_per_K": {"900 K": 218}, "undoped_seebeck_coefficient_by_axis_microvolt_per_K": {"a": {"900 K": 583}, "b": {"900 K": 352}, "c": {"900 K": -675}}, "undoped_conductivity_over_relaxation_time_1e18_per_ohm_m_s": {"900 K": 0.00059}, "undoped_conductivity_over_relaxation_time_by_axis_1e18_per_ohm_m_s": {"a": {"900 K": 0.00058}, "b": {"900 K": 0.00021}, "c": {"900 K": 0.00097}}, "undoped_carriers_of_each_sign_per_cm3": {"900 K": 5300000000000000.0}, "fermi_level_below_the_valence_band_top_eV": {"300 K": [-0.05, 0.02, 0.15, 0.4], "600 K": [-0.16, -0.04, 0.12, 0.39], "900 K": [-0.31, -0.13, 0.07, 0.38]}, "conductivity_mass_in_electron_masses": {"300 K": [0.35, 0.37, 0.52, 0.95], "600 K": [0.45, 0.47, 0.58, 0.97], "900 K": [0.57, 0.58, 0.66, 0.99]}, "seebeck_mass_in_electron_masses": {"300 K": [0.39, 0.4, 0.51, 1.0], "600 K": [0.48, 0.49, 0.61, 1.1], "900 K": [0.61, 0.62, 0.72, 1.1]}, "highest_power_factor_over_relaxation_time_1e10_W_per_m_K2_s": {"300 K": 3.9, "600 K": 12, "900 K": 24}, "doping_at_that_power_factor_per_cm3": {"300 K": 3e+20, "600 K": 4e+20, "900 K": 6e+20}, "seebeck_coefficient_at_that_power_factor_microvolt_per_K": {"300 K": 54, "600 K": 89, "900 K": 110}, "with_a_coefficient_of_at_least_100_microvolt_per_K": {"highest_power_factor_over_relaxation_time_1e10_W_per_m_K2_s": {"300 K": 2.8, "600 K": 12}, "doping_at_that_power_factor_per_cm3": {"300 K": 2e+19, "600 K": 3e+20}, "seebeck_coefficient_at_that_power_factor_microvolt_per_K": {"300 K": 136, "600 K": 100}}, "gap_of_these_bands_eV": 1.49}, "structure": {"cell": {"a": 6.523, "b": 15.802, "c": 4.188}, "sites": [["Ca", "2a", 0, 0, 0], ["Ca", "4g", 0.2711, 0.1953, 0], ["In", "4g", 0.1374, 0.4116, 0], ["P", "4g", 0.2363, 0.8283, 0], ["P", "4g", 0.2528, 0.569, 0]], "relaxed_in": "r²SCAN", "starting_structure": "a calculated one from the Alexandria database"}, "ground_state": {"method": "r²SCAN", "program": "dft", "energy_above_hull_meV_per_atom": 0, "magnetic_order": "none"}, "notes_on_the_results": {"notes": ["The bands are r²SCAN's, corrected by a fit to HSE06's own levels at 36 k-points. Near the edges the fit misses a point that is left out of it by about 7 meV, on average.", "The bands have a gap of 1.49 eV, against a gap of 1.15 eV in r²SCAN with spin–orbit coupling.", "The sums count the calculated bands' states within 1.2 eV of the band edges, with BoltzTraP2's limit on the Fermi function's argument (fd._FD_XMAX) set to 60. For the second set, our script finds the mean squared velocity at each energy in bins of 0.005 meV, on up to eight randomly shifted k-meshes.", "BoltzTraP2 interpolated the bands from 514 k-points that symmetry leaves distinct, and misses further points near the edges by about 1 meV. The crystal's lattice planes lie up to 15.8 Å apart, so each k-point near a band edge was put on a line of 16 across the zone, at right angles to those planes. As a check, the sums were repeated with lines of half as many, and with a Fourier series that is smoother from one line to the next, each time with other random shifts. That changes the given tables of Seebeck coefficients and conductivities by 5% or less, with a coefficient's size taken as at least 86 μV/K and at most 500.", "The undoped values hang on the gap, and the coefficient above all on the assumption that electrons and holes have the same relaxation time. At 900 K the two sets disagree even in its sign, so the bands alone don't settle it. At 900 K they hold only for a perfect crystal, since a real one's defects can outnumber so few carriers. At 300 and 600 K so few carriers cross the gap that they aren't given.", "The highest power factor is sought among the dopings of 10¹⁷ to 10²¹ per cm³ that give the coefficient the carriers' own sign, and leave the Fermi level within 0.5 eV of the gap. At 300 and 600 K its coefficient is under 100 μV/K in size, so the carriers' own conduction of heat would leave a poor thermoelectric.", "The remaining notes are on the crystal's structure and ground state.", "Learned potentials relaxed some other structures of this formula and put them higher, and DFT didn't calculate them, so one may still be lower."]}, "run_times": {"this_property": ["r²SCAN+SOC single point with band energies, 6 runs (18 atoms, 24 k-points): from 24 s (bands at 9 k-points) to 79 s (bands at 85 k-points) on 16 vCPUs (Intel Xeon), summing to 4.6 min.", "Gaussian-process model of a hybrid's correction to the bands, 3 runs: 2 s each on 4 vCPUs (AMD EPYC), summing to 6 s.", "HSE06+SOC single point with band energies, 3 runs (18 atoms, 12 k-points, light settings): from 1.7 min (bands at 12 k-points) to 2.5 min (bands at 9 k-points) on 32 vCPUs (Intel Xeon), summing to 6.6 min.", "r²SCAN+SOC single point with band energies, 4 runs (18 atoms, 24 k-points): from 66 s (bands at 87 k-points) to 3.4 min (bands at 86 k-points) on 16 vCPUs (Intel Xeon), summing to 9.8 min.", "BoltzTraP2, band interpolation and Boltzmann transport, 3 runs (18 atoms, 13 bands): from 14 s to 18 s (both of those: 514 irreducible k-points) on 4 vCPUs (AMD EPYC), summing to 49 s.", "Together these used 7.4 vCPU-hours."]}}